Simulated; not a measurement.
{"property": "how strain changes a point defect's energies", "host": "bcc Nb", "formula": "Nb", "defect": "Co on a site of Nb", "symbol": "Co_Nb", "method": "Plane-wave PAW DFT, in a supercell of 128 sites with 6×6×6 k-points, Methfessel–Paxton smearing of 0.2 eV and the defect's own symmetry, at 0 K and without vibrations, dispersion or spin–orbit coupling. It started on that site and was rattled and relaxed, and no other site was searched. PBEsol relaxed the atoms to 0.005 eV/Å without strain, and to 0.01 at each strain of the series. r²SCAN and RPBE each moved the atoms again, without strain. Each method has its own lattice and elastic constants, and its cutoff's middle is 390 eV in PBEsol, 570 eV in r²SCAN and 390 eV in RPBE. Each relaxed cell was searched for lower electronic states of that symmetry. A strained one starts from the unstrained structure and magnetic order, so another form may come lower under strain. Dipoles come from the stress less the perfect supercell's, averaged over the defect's own symmetry.", "known_error": "On about 4×4×4 k-points the main method (PBEsol, or RPBE in Fe, Co and Ni) missed 63 measured volumes of solutes and vacancies in elemental metals by just over 25% of their mean size on average, with every clear sign right, which narrowly fails a mark that was set beforehand. It was worst in iron and for both vacancies that were checked, whose contractions came out about twice the measured ones. No compound was checked. The series' departures from straight lines depend on the k-mesh, and are unsure.", "definitions": "Strain and stress are positive in tension. The conventional cell's a lies along x and its b in the plane of x and y, and tensors are listed as xx, yy, zz, yz, xz and xy. The elastic dipole is minus the formation energy's slope in the strain, with the atoms' chemical potentials fixed. The relaxation volume is that energy's slope in the pressure, where 1 Å³ is 6.24 meV/GPa. It's the crystal's change of volume at a fixed number of sites. An atom's listed neighbours are only its nearest, and may leave out bonds that are over about a tenth longer. Under biaxial strain the crystal is a film on the named plane with a free face, and under uniaxial stress a bar along the named direction with free sides, both by linear elasticity.", "notes": ["PBEsol's C44 for niobium is about half the measured one.", "The series has no value for the defect at a biaxial strain of -2%, a biaxial strain of -1%, a biaxial strain of +1%, a biaxial strain of +2%, a uniaxial strain of -1% and a uniaxial strain of +1%, since its run didn't finish."], "host_crystal": {"space_group": "Im-3m", "a_b_c_Å": {"PBEsol": [3.271, 3.271, 3.271], "r²SCAN": [3.303, 3.303, 3.303], "RPBE": [3.329, 3.329, 3.329]}, "volume_per_atom_Å3": {"PBEsol": 17.51, "r²SCAN": 18.02, "RPBE": 18.45}, "bulk_modulus_GPa": {"PBEsol": 182, "r²SCAN": 175, "RPBE": 163}, "elastic_constants_in_PBEsol_GPa": {"C11": 265, "C12": 141, "C44": 15}}, "structure_in_PBEsol": {"point_group_within_0.04_Å": "m-3m", "in_words": "One Co has 8 Nb at 2.76 to 2.77 Å, and lies on a site of Nb, which in the perfect crystal has 8 neighbours at a mean 2.83 Å.", "nearest_atoms_Å": ["Co 0.00 0.00 0.00", "Nb 1.59 1.60 -1.60", "Nb -1.60 -1.59 1.60", "Nb -1.60 -1.59 -1.60", "Nb -1.60 1.60 -1.60", "Nb 1.60 1.60 1.59", "Nb 1.59 -1.60 -1.60", "Nb 1.60 -1.60 1.60", "Nb -1.60 1.60 1.59"]}, "change_in_the_cell's_moment_μB": {"PBEsol": 0.0, "r²SCAN": 0.3, "RPBE": 0.0}, "guest's_moment_μB": {"PBEsol": 0.0, "r²SCAN": 1.4, "RPBE": 0.0}, "Bader_charges_and_volumes_in_PBEsol": "Co -0.90 e and 16.0 Å³", "elastic_dipole_eV": {"PBEsol": [-9.2, -9.2, -9.2, 0.0, 0.0, 0.0], "r²SCAN": [-7.9, -7.9, -7.9, 0.0, 0.0, 0.0], "RPBE": [-8.4, -8.4, -8.4, 0.0, 0.0, 0.0]}, "relaxation_volume_Å3": {"PBEsol": -8.1, "r²SCAN": -7.2, "RPBE": -8.2}, "slopes_of_the_formation_energy": {"meV_per_%_of_biaxial_strain": {"(1 1 0)": {"PBEsol": 45, "r²SCAN": 37, "RPBE": 44}}, "meV_per_%_of_strain_under_uniaxial_stress": {"[1 0 0]": {"PBEsol": 28, "r²SCAN": 24, "RPBE": 25}}}, "agreement_of_the_methods": "Each of the defect's volumes and slopes has 3 methods. Of the 3 that aren't close to zero, they agree on every sign, and their range is a median 15% of the largest size.", "series_in_PBEsol": {"hydrostatic_pressure": {"volume_change_%": [-1.5, 0.0, 1.5], "pressure_GPa": [2.82, 0.0, -2.65], "defect": {"change_in_formation_energy_meV": [-141, 0, 136], "mean_distance_from_Co_to_its_8_nearest_Nb_Å": [2.751, 2.764, 2.777]}}, "biaxial_strain_on_(1 1 0)": {"strain_%": [-2.0, -1.0, 0.0, 1.0, 2.0], "stress_GPa": [-2.98, -1.47, 0.0, 1.09, 1.8], "volume_change_per_unit_strain": 0.49, "defect": {"change_in_formation_energy_meV": [null, null, 0, null, null], "mean_distance_from_Co_to_its_8_nearest_Nb_Å": [null, null, 2.764, null, null]}}, "uniaxial_stress_along_[1 0 0]": {"strain_%": [-1.0, 0.0, 1.0], "stress_GPa": [-1.64, 0.0, 1.69], "volume_change_per_unit_strain": 0.3, "defect": {"change_in_formation_energy_meV": [null, 0, null], "mean_distance_from_Co_to_its_8_nearest_Nb_Å": [null, 2.764, null]}}}, "run_times": ["PBEsol relaxation, in the DFT code (128 atoms): 371 s on 32 vCPUs (AMD EPYC).", "PBEsol relaxation and search for lower states of the perfect supercell, in the DFT code (128 atoms): 96 s on 32 vCPUs (AMD EPYC).", "PBEsol relaxation and search for lower states, in the DFT code, in which at least one calculation stopped for want of memory (128 atoms): 4,615 s on 32 vCPUs (Intel Xeon).", "PBEsol relaxation and search for lower states, in the DFT code (128 atoms): 4,197 s on 32 vCPUs (Intel Xeon).", "PBEsol relaxations and searches for lower states under strain of the perfect supercell, in the DFT code, 3 runs (128 atoms): 195 to 1,196 s each on 32 vCPUs (AMD EPYC).", "PBEsol relaxations and searches for lower states under strain, in the DFT code, in which at least one calculation stopped for want of memory, 5 runs (128 atoms): 790 to 2,709 s each on 32 vCPUs (AMD EPYC 9755, Intel Xeon).", "PBEsol relaxations and searches for lower states under strain, in the DFT code (128 atoms): 1,796 s on 32 vCPUs (AMD EPYC).", "r²SCAN relaxation and search for lower states of the perfect supercell, in the DFT code (128 atoms): 273 s on 32 vCPUs (AMD EPYC 9755).", "r²SCAN relaxation and search for lower states, in the DFT code (128 atoms): 351 s on 32 vCPUs (Intel Xeon).", "RPBE relaxation and search for lower states of the perfect supercell, in the DFT code (128 atoms): 129 s on 32 vCPUs (AMD EPYC).", "RPBE relaxation and search for lower states, in the DFT code (128 atoms): 779 s on 32 vCPUs (AMD EPYC 9755)."]}